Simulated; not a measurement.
{"conductor": "Cu (fcc)", "boundary": "Σ3 (11 11 -1)/(115)[1-10] asymmetric tilt boundary", "disorientation_deg": 60.0, "series": ["The resistance of grain boundaries in Cu (fcc): the misorientation of the (111) twin, on other planes through [1-10]", "The resistance of the Σ3 (11 11 -1)/(115)[1-10] asymmetric tilt boundary in cubic conductors"], "method": "Landauer transmission at zero bias between two semi-infinite perfect crystals, from plane-wave PAW DFT in our DFT code, in r²SCAN, PBEsol and LAK (the meta-GGA of Lebeda, Aschebrock and Kümmel), all on one structure. The junction's potential comes from a slab of 255 atoms, with about 15 Å or more of each crystal, k-points that span 38 Å or more, a Gaussian smearing of 0.1 eV and no search for lower electronic states. Each crystal's potential comes from a bulk run of its own. The plane waves fade out smoothly around 450 eV in r²SCAN, 360 eV in PBEsol and 570 eV in LAK. The conductance per area, G, is averaged over the electrons' energies at 300 K, with the atoms at rest, and is summed over 1,061 inequivalent k-points in r²SCAN, which the program refined. With G₁ and G₂ the perfect crystals' ballistic conductances, the specific resistance is 1/G − (1/G₁ + 1/G₂)/2, a formula that takes the arriving electrons' directions to be randomised. 1 fΩ m² is 10⁻¹⁵ Ω m². In r²SCAN, PBEsol and LAK we left out the program's second self-consistent run, at 300 K and on refined k-points.", "structure_found_by": "The clean boundary is flat, ordered and at 0 K. 6,997 trials on interatomic potentials, ranked by the learned potential PET-MAD, proposed its forms. r²SCAN relaxed the best in a periodic bicrystal, whose boundaries are about 16 Å apart, and this is the lowest that ended soundly, or the simplest that ties with it. It was then set between two perfect crystals at r²SCAN's lattice, which were held at the offset of that bicrystal's grains, and r²SCAN relaxed the 29 Å between them again, in a slab with about 7 Å or more of each.", "tests": "On 15 ordered grain boundaries in 11 conductors, 25 Å of each crystal in the slab changed the resistance by at most 0.5%. Relaxing a region about 10 Å thicker around each of those boundaries changed its resistance by at most 2%. As a second code, SIESTA with TBtrans repeated 200 of our smaller ordered boundaries in PBEsol, on the same structures and by the same formula. Of those, 95 had a guest, and 183 were drawn at random. It gave no result on 2 more. Our DFT code's whole resistance differed from SIESTA's by a median 1.3%, and by at most 20%.", "lab_check": "This method missed its lab check. As a share of what measured polycrystals show for each boundary crossed, which is itself uncertain by up to twofold, the median resistance of clean coincidence boundaries was about 90% in Al, 20% in Cu and 20% in Ni. Against less certain measurements it was about 50% in Au and 80% in Mo. Aluminium's coherent twin resisted 9 times as much as in its one measurement, in each of two programs. Earlier studies by this method missed too, as real boundaries in bulk metals resisted more than the calculated ones.", "results": {"r²SCAN": {"specific_resistance_fOhm_m2": 0.105, "conductance_per_fOhm_m2": 1.027, "perfect_crystal's_ballistic_conductance_per_fOhm_m2": {"lower grain": 1.17, "upper grain": 1.13}, "percent_of_channels_reflected": {"lower grain": 12.4, "upper grain": 9.05}, "percent_that_must_reflect_for_want_of_a_channel_at_the_same_wavevector_of_this_cell": {"lower grain": 7.0, "upper grain": 4.0}, "program's_estimate_of_the_k_sum's_error_in_the_conductance_percent": 0.2}, "PBEsol": {"specific_resistance_fOhm_m2": 0.104, "conductance_per_fOhm_m2": 1.029, "perfect_crystal's_ballistic_conductance_per_fOhm_m2": {"lower grain": 1.17, "upper grain": 1.13}, "percent_of_channels_reflected": {"lower grain": 12.3, "upper grain": 9.11}, "percent_that_must_reflect_for_want_of_a_channel_at_the_same_wavevector_of_this_cell": {"lower grain": 7.0, "upper grain": 4.0}, "program's_estimate_of_the_k_sum's_error_in_the_conductance_percent": 0.2}, "LAK": {"specific_resistance_fOhm_m2": 0.107, "conductance_per_fOhm_m2": 1.022, "perfect_crystal's_ballistic_conductance_per_fOhm_m2": {"lower grain": 1.17, "upper grain": 1.13}, "percent_of_channels_reflected": {"lower grain": 12.7, "upper grain": 9.27}, "percent_that_must_reflect_for_want_of_a_channel_at_the_same_wavevector_of_this_cell": {"lower grain": 7.0, "upper grain": 4.0}, "program's_estimate_of_the_k_sum's_error_in_the_conductance_percent": 0.2}}, "range_across_methods_as_percent_of_their_mean": 3.0, "resistivity_that_one_such_boundary_across_a_line_every_10_nm_would_add_uOhm_cm": {"r²SCAN": 1.05, "PBEsol": 1.04, "LAK": 1.07}, "the_boundary": {"about": "In r²SCAN, for the clean boundary in the periodic bicrystal. A bond joins atoms within 3.05 Å. An atom is disturbed if its neighbours lie, as a root mean square, over a tenth of the shortest bond from their places in either grain. The grains are distorted even in their middles, so the bicrystal's two boundaries interact. ", "lattice_constants_A": [3.576, 3.576, 3.576], "energy_J_m2": 0.495, "excess_volume_A3_per_A2": 0.1, "repeat's_area_A2": 49.8, "the_boundary's_plane_is": "no mirror or glide plane", "disturbed_atoms_per_nm2": 34.1, "net_bonds_missing_per_nm2": 4.0, "shortest_distances_A": {"bicrystal": {"Cu–Cu": 2.39}, "bulk": {"Cu–Cu": 2.53}}}, "its_electrons": {"method": "r²SCAN", "percent_reflected_at_0.15_eV_below_the_Fermi_level_at_it_and_0.15_eV_above": [10, 11, 12], "least_and_most_Bader_charge_e": {"between_the_crystals": {"Cu": [-0.04, 0.04]}, "in_the_lower_crystal": {"Cu": 0.0}}}, "structure": {"repeat_in_the_plane_A": [[2.5284, 0.0, 0.0], [-1.2642, 19.7067, 0.0]], "lower_crystal": {"fills_the_heights_below_A": 2.582, "vectors_A": [[-2.5284, 0.0, 0.0], [1.2642, -19.7067, 0.0], [0.0, 3.5683, 0.2294]], "atoms_A": [["Cu", 1.896, 9.853, 8.661]]}, "atoms_between_A": [["Cu", 0.632, 15.61, 2.697], ["Cu", 0.632, 19.166, 2.922], ["Cu", 1.896, 3.029, 3.149], ["Cu", 1.896, 6.613, 3.38], ["Cu", -0.632, 10.196, 3.619], ["Cu", -0.632, 13.756, 3.854], ["Cu", -0.632, 17.299, 4.078], ["Cu", 0.632, 1.147, 4.294], ["Cu", 0.632, 4.735, 4.511], ["Cu", 0.632, 8.332, 4.749], ["Cu", 0.632, 11.914, 5.004], ["Cu", 0.632, 15.452, 5.24], ["Cu", 0.632, 18.981, 5.451], ["Cu", 1.896, 2.848, 5.653], ["Cu", 1.896, 6.453, 5.879], ["Cu", -0.632, 10.051, 6.137], ["Cu", -0.632, 13.623, 6.41], ["Cu", -0.632, 17.131, 6.628], ["Cu", 0.632, 0.961, 6.808], ["Cu", 0.632, 4.568, 7.001], ["Cu", 0.632, 8.169, 7.247], ["Cu", 0.632, 11.765, 7.534], ["Cu", 0.632, 15.32, 7.82], ["Cu", 0.632, 18.8, 7.998], ["Cu", 1.896, 2.676, 8.14], ["Cu", 1.896, 6.291, 8.369], ["Cu", -0.632, 9.868, 8.637], ["Cu", -0.632, 13.481, 8.958], ["Cu", 0.632, 0.784, 9.315], ["Cu", -0.632, 16.999, 9.231], ["Cu", 0.632, 4.413, 9.48], ["Cu", 0.632, 7.99, 9.752], ["Cu", 0.632, 11.554, 10.028], ["Cu", 0.632, 15.215, 10.416], ["Cu", 1.896, 2.538, 10.603], ["Cu", 0.632, 18.643, 10.612], ["Cu", 1.896, 6.115, 10.866], ["Cu", 1.896, 9.669, 11.15], ["Cu", -0.632, 13.228, 11.425], ["Cu", 0.632, 0.708, 11.784], ["Cu", 0.632, 4.224, 11.96], ["Cu", -0.632, 16.959, 12.018], ["Cu", 0.632, 7.801, 12.268], ["Cu", 0.632, 11.327, 12.543], ["Cu", 0.632, 14.86, 12.852], ["Cu", 1.896, 2.346, 13.089], ["Cu", 1.896, 5.88, 13.349], ["Cu", 0.632, 19.039, 13.378], ["Cu", 1.896, 9.496, 13.694], ["Cu", -0.632, 12.948, 13.927], ["Cu", 0.632, 16.778, 14.285], ["Cu", 0.632, 3.954, 14.448], ["Cu", 0.632, 7.539, 14.74], ["Cu", 0.632, 1.202, 14.861], ["Cu", 0.632, 11.215, 15.162], ["Cu", 0.632, 14.457, 15.356], ["Cu", -0.632, 18.559, 15.563], ["Cu", 1.896, 5.58, 15.822], ["Cu", 1.896, 9.2, 16.139], ["Cu", 1.896, 2.942, 16.325], ["Cu", -0.632, 16.227, 16.393], ["Cu", -0.632, 12.921, 16.845], ["Cu", 1.896, 0.532, 16.973], ["Cu", 0.632, 7.216, 17.196], ["Cu", 0.632, 10.833, 17.571], ["Cu", 0.632, 17.844, 17.692], ["Cu", 0.632, 4.641, 17.756], ["Cu", 0.632, 15.064, 18.174], ["Cu", 0.632, 2.201, 18.392], ["Cu", 1.896, 8.843, 18.582], ["Cu", 0.632, 12.774, 19.074], ["Cu", -0.632, 19.475, 19.059], ["Cu", 1.896, 6.321, 19.165], ["Cu", -0.632, 16.903, 19.624], ["Cu", 1.896, 3.873, 19.802], ["Cu", 0.632, 10.454, 19.969], ["Cu", -0.632, 14.54, 20.367], ["Cu", 1.896, 1.431, 20.451], ["Cu", 0.632, 7.992, 20.573], ["Cu", 0.632, 18.648, 21.063], ["Cu", -0.632, 12.173, 21.205], ["Cu", 0.632, 5.552, 21.203], ["Cu", 0.632, 16.253, 21.754], ["Cu", 0.632, 3.111, 21.851], ["Cu", 1.896, 9.687, 21.959], ["Cu", 0.632, 13.872, 22.508], ["Cu", 0.632, 0.656, 22.487], ["Cu", 1.896, 7.24, 22.603], ["Cu", -0.632, 17.953, 23.159], ["Cu", 0.632, 11.42, 23.252], ["Cu", 1.896, 4.803, 23.25], ["Cu", -0.632, 15.556, 23.869], ["Cu", 1.896, 2.362, 23.898], ["Cu", 0.632, 8.95, 23.976], ["Cu", -0.632, 13.127, 24.584], ["Cu", 0.632, 19.65, 24.565], ["Cu", 0.632, 6.505, 24.642], ["Cu", 0.632, 17.241, 25.254], ["Cu", 0.632, 4.067, 25.297], ["Cu", -0.632, 10.676, 25.301], ["Cu", 0.632, 14.82, 25.951], ["Cu", 0.632, 1.641, 25.964], ["Cu", 1.896, 8.219, 26.011], ["Cu", 0.632, 12.382, 26.653], ["Cu", -0.632, 18.93, 26.646], ["Cu", 1.896, 5.775, 26.687], ["Cu", 0.632, 9.938, 27.356], ["Cu", -0.632, 16.509, 27.333], ["Cu", 1.896, 3.343, 27.354], ["Cu", 0.632, 7.489, 28.054], ["Cu", -0.632, 14.079, 28.022], ["Cu", 1.896, 0.92, 28.032], ["Cu", 0.632, 5.049, 28.737], ["Cu", -0.632, 11.642, 28.719], ["Cu", 0.632, 18.201, 28.719], ["Cu", 0.632, 2.621, 29.414], ["Cu", 1.896, 9.201, 29.413], ["Cu", 0.632, 15.772, 29.404], ["Cu", 0.632, 0.193, 30.096], ["Cu", 1.896, 6.761, 30.103], ["Cu", 0.632, 13.34, 30.091], ["Cu", -0.632, 17.469, 30.785], ["Cu", 1.896, 4.327, 30.793], ["Cu", 0.632, 10.904, 30.784]], "upper_crystal": {"fills_the_heights_above_A": 31.127, "vectors_A": [[2.5284, 0.0, 0.0], [-1.2642, 6.5689, 0.0], [0.0, -2.4329, 0.6881]], "atoms_A": [["Cu", 1.896, -0.048, 24.59]]}}, "run_times": ["r²SCAN relaxation between two leads, in our DFT code (185 atoms): 394 s on 32 vCPUs (AMD EPYC).", "r²SCAN transmission in our DFT code (255 atoms): 518 s on one H100.", "PBEsol transmission in our DFT code (255 atoms): 591 s on one H100.", "LAK transmission in our DFT code (255 atoms): 577 s on one H100."]}